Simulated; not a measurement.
{"formula": "Sr2NbN3", "space_group": "C2/c", "property": "point defect", "of": {"defect": "interstitial Nb"}, "method": {"name": "HSE06 supercell at one k-point, with the atoms held where r²SCAN left them after a search in PBEsol, and corrected for its size", "program": "VASP 6.6.1, with our DFT code for the band gap and the permittivities, and pydefect 0.10.1 for the correction"}, "notes": ["Charges from +5 to −1 were calculated, in a supercell of 72 atoms whose images lie 10.6 Å apart. There, at one mean-value k-point, away from Γ, VASP relaxed 19 defect structures with PBEsol, and then, with r²SCAN, the best at each charge that the defect held. A relaxation stops, often at its first step in the second functional, once it is predicted to gain under 4 meV more in the first or 8 meV in the second, and that gain is counted. One that runs out of steps may have up to 50 meV left. The size correction (after Kumagai and Oba) uses a static permittivity of 13.2 to 16.3 by axis.", "Each charge's spin was chosen at a k-point that splits degenerate levels, and in PBEsol unless another came close there, so a higher one may be the true one. Only its likeliest places were calculated, so a lower one may have been missed. Only the nearest neighbours are listed, so longer bonds may be left out.", "The remaining notes are on the crystal's structure and ground state.", "The gap in r²SCAN is typically 20 to 30% too narrow, by our tests."], "caution": "Some of these results are doubtful; see the notes after them.", "values": {"host_band_gap_eV": 3.36, "stable_charges": [5, 3, 2, 1, 0, -1], "transition_levels": [{"charges": "+5/+3", "above_valence_band_eV": 1.16, "below_conduction_band_eV": 2.2}, {"charges": "+3/+2", "above_valence_band_eV": 1.54, "below_conduction_band_eV": 1.82}, {"charges": "+2/+1", "above_valence_band_eV": 1.84, "below_conduction_band_eV": 1.52}, {"charges": "+1/0", "above_valence_band_eV": 2.33, "below_conduction_band_eV": 1.03}, {"charges": "0/-1", "above_valence_band_eV": 2.66, "below_conduction_band_eV": 0.7}]}, "structure": {"cell": {"a": 6.022, "b": 11.237, "c": 12.567, "beta": 92.53}, "sites": [["Sr", "8f", 0.2301, 0.1157, 0.4227], ["Sr", "8f", 0.2414, 0.2017, 0.8578], ["Nb", "8f", 0.2333, 0.4987, 0.3368], ["N", "4e", 0, 0.5874, 0.25], ["N", "4e", 0, 0.998, 0.25], ["N", "8f", 0.1669, 0.338, 0.3749], ["N", "8f", 0.2097, 0.0929, 0.0406]], "relaxed_in": "r²SCAN", "starting_structure": "a calculated one from the Materials Project"}, "ground_state": {"method": "r²SCAN", "program": "our DFT code", "energy_above_hull_meV_per_atom": 0, "magnetic_order": "none"}, "notes_on_the_results": {"notes": ["VASP then ran HSE06 on seven of the defect's structures and on the perfect cell, with the atoms held. Those are the states that were stable in r²SCAN or might become so, with any other spin that lay lowest in PBEsol but that neither of the two could hold, and the hybrid hasn't tested any other charge. The valence-band top is the perfect cell's highest level, moved by r²SCAN's step from its k-point to the true top, and the gap of 3.4 eV is HSE06's by our DFT code.", "As the Fermi level rises through the gap, the defect's charge goes from +5 to +3, then +2, then +1, then 0, then −1. (+5/+3) lies 1.16 eV above the valence-band top and 2.20 eV below the conduction-band bottom. It takes more than one electron at once (negative U), and there the charge +4 lies 0.27 eV higher. (+3/+2) lies 1.54 eV above the valence-band top and 1.82 eV below the conduction-band bottom. (+2/+1) lies 1.84 eV above the valence-band top and 1.52 eV below the conduction-band bottom. (+1/0) lies 2.33 eV above the valence-band top and 1.03 eV below the conduction-band bottom. (0/−1) lies 2.66 eV above the valence-band top and 0.70 eV below the conduction-band bottom.", "Counting from the valence-band top, the study from r²SCAN's energies, in the same gap, has (+5/+3) at 1.25 eV; (+3/+2) at 1.46 eV; (+2/+1) at 1.88 eV; (+1/0) at 2.31 eV; (0/−1) at 2.63 eV.", "At a charge of +3, it has 3 N at 1.93 to 1.97 Å, and one Sr atom has moved 1.4 Å away from it. At a charge of +2, with one unpaired electron and 64% of the atoms' spin on two Nb, it has 3 N at 1.94 to 2.12 Å, and 2 Sr atoms have moved 0.8 to 1.0 Å away from it. At a charge of +1, it has 3 N at 1.97 to 2.13 Å, and 2 Sr atoms have moved 0.9 to 1.0 Å away from it. At a charge of +5, it has 4 N at 1.93 to 2.00 Å, and one N atom has moved 1.0 Å towards it. At a charge of 0, with one unpaired electron and 72% of the atoms' spin on one Nb, it has 3 N at 2.02 to 2.28 Å, and 2 Sr atoms have moved 0.8 to 1.0 Å away from it.", "Where Nb has a partly filled d or f shell, its levels are less sure, since its structures and spins come from semilocal functionals, and a hybrid too can misplace such a shell. At a charge of +5 the correction for the cell's size is 3.5 eV. It takes the charge as a point, and hasn't been tested here at so high a charge, so what rests on that state is less sure than usual.", "In r²SCAN another spin lay about as low at a charge of +1. The hybrid may not have been run with that spin, so such a charge may be more stable than it seems here.", "HSE06 often makes so wide a gap too narrow, by a few tenths of an eV or, in the widest, by over 2 eV, so levels may lie further from one edge or both than is given, and one just inside the true gap may be missed.", "The remaining notes are on the crystal's structure and ground state.", "Learned potentials relaxed some other structures of this formula and put them higher, and DFT didn't calculate them, so one may still be lower."], "on_the_method": {"known_error": "This sort of defect wasn't checked systematically, but donors' levels deeper than 0.1 eV were 0.3 eV from measured ones on average, and anion vacancies' 0.5 eV."}}, "run_times": {"this_property": ["Our DFT code, r²SCAN single point (24 atoms, 24 k-points): 12 s on 4 vCPUs (AMD EPYC).", "Our DFT code, HSE06 single point with band energies (24 atoms, 24 k-points, bands at 6 k-points): 3.8 min on 16 vCPUs (AMD EPYC).", "Our DFT code, r²SCAN single point with band energies (24 atoms, 50 k-points, bands at 4 k-points): 10 s on 16 vCPUs (AMD EPYC).", "Our DFT code, r²SCAN DFPT Γ-point phonons, permittivity and Born charges with their ground state (24 atoms, 40 k-points, further k-points of its own for the field's response): 2.0 min on 16 vCPUs (AMD EPYC).", "pydefect, finite-size charge corrections, 30 runs: 2 to 4 s each on 4 vCPUs, summing to 81 s.", "Its runs, timed or not, include those on the perfect crystal, and the semilocal search for the defect's structures."]}}